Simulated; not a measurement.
{"formula": "Cu2CdGeTeSe3", "space_group": "Cm", "property": "effective masses", "method": {"name": "r²SCAN+rVV10 without spin–orbit coupling or phonons, as the bare bands' conductivity masses, averaged over each edge's carriers at 300 K", "program": "The DFT code and BoltzTraP2 26.3.1"}, "notes": ["A carrier's mass is the harmonic mean over directions.", "The distance to the next band is the least at one k-point, among the states within 0.1 eV of the edge.", "A density-of-states mass gives the effective density of states at 300 K, and can lie under the conductivity mass where a band isn't parabolic.", "Spin–orbit coupling on its heavy atoms can change the masses markedly.", "The remaining notes are on the crystal's structure and ground state.", "The ground state's two gaps alone don't show whether spin–orbit coupling has inverted the bands.", "r²SCAN+rVV10 puts Cu's and Ag's filled d levels too high, so such a compound's gap is typically 0.6 to 1.1 eV too narrow, and can close."], "caution": "Some of these results are doubtful; see the notes after them.", "structure": {"cell": {"a": 8.29, "b": 8.259, "c": 6.937, "beta": 125.91}, "sites": [["Cu", "4b", 0, 0.2365, 0], ["Cd", "2a", 0.4921, 0, 0.4749], ["Ge", "2a", 0.978, 0, 0.4824], ["Te", "2a", 0.3632, 0, 0.7678], ["Se", "2a", 0.8868, 0, 0.7536], ["Se", "4b", 0.3545, 0.2704, 0.2157]], "relaxed_in": "r²SCAN+rVV10", "starting_structure": "a calculated one from the Open Quantum Materials Database"}, "values": {"electron_mass_mₑ": 0.055, "electron_masses_by_direction_mₑ": {"normal to the ab plane": 0.047, "along b": 0.054, "along a": 0.067}, "electron_density_of_states_mass_mₑ": 0.044, "effective_density_of_conduction_states_at_300_K_per_cm3": 2.3e+17, "conduction_bottom_at": "Γ", "distance_to_the_next_conduction_band_eV": 1.6, "hole_mass_mₑ": 0.61, "hole_masses_by_direction_mₑ": {"along b": 0.37, "at 8° from the normal to the ab plane": 0.63, "at 8° from a": 1.6}, "hole_density_of_states_mass_mₑ": 1.0, "effective_density_of_valence_states_at_300_K_per_cm3": 2.6e+19, "valence_top_at": "Γ", "distance_to_the_next_valence_band_eV": 0.02}, "ground_state": {"method": "r²SCAN+rVV10", "program": "dft", "energy_above_hull_meV_per_atom": 17, "magnetic_order": "none"}, "notes_on_the_results": {"notes": ["The gap of these bands, 0.14 eV, is well under HSE06's with spin–orbit coupling, 0.68, so a light band's mass is probably too light."], "on_the_method": {"known_error": "These bands' gap is far from HSE06's, which our tests don't cover, and a light band's mass can then be off by a factor of two or more."}}, "run_times": {"this_property": ["r²SCAN+rVV10 single point with band energies, 5 runs (8 atoms, 128 k-points): from 11 s (bands at 72 k-points) to 25 s (bands at 295 k-points) on 16 vCPUs (AMD EPYC), summing to 92 s.", "r²SCAN+rVV10 single point with band energies (8 atoms, 128 k-points, bands at 12 k-points): 18 s on 4 vCPUs (AMD EPYC).", "BoltzTraP2, band interpolation and Boltzmann transport (8 atoms, 4 bands, 607 irreducible k-points): 27 s on 4 vCPUs (AMD EPYC).", "Together these used 28 vCPU-minutes."]}}